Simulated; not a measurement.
{"formula": "C18H10S2", "space_group": "P2_1/c", "property": "refractive index and optical absorption", "method": {"name": "r²SCAN+rVV10 by independent particles, moved to HSE06's gap, without excitons, local fields, phonons or spin–orbit coupling", "program": "dft", "known_error": "In our tests on three crystals of molecules or rare-gas atoms the refractive index was 6 to 9% too high, partly because their relaxed cells are denser than the measured ones."}, "notes": ["Local fields, which are strong in a molecule or a molecular ion, would lower the index most along its bonds, and can halve the birefringence.", "The onsets rest on HSE06's gap, which is too narrow in such crystals, and leave out excitons, which lower a real edge and so take back much of that error, or reverse it. In our two tests, that gap lay 0.3 and 0.4 eV above the measured edge of absorption.", "Coordinates of k are in the reciprocal axes of the conventional cell.", "The remaining notes are on the crystal's structure and ground state.", "In a crystal of molecules, the gap in r²SCAN+rVV10 was typically 35 to 45% narrower than by G₀W₀ in our tests."], "structure": {"cell": {"a": 12.434, "b": 3.916, "c": 14.842, "beta": 121.82}, "sites": [["C", "4e", 0.0326, 0.1768, 0.4359], ["C", "4e", 0.0924, 0.5757, 0.1064], ["C", "4e", 0.1265, 0.1043, 0.5406], ["C", "4e", 0.1911, 0.6391, 0.2129], ["C", "4e", 0.2547, 0.2075, 0.5833], ["C", "4e", 0.3161, 0.5364, 0.2532], ["C", "4e", 0.3341, 0.7127, 0.9022], ["C", "4e", 0.3467, 0.1394, 0.6857], ["C", "4e", 0.3969, 0.6253, 0.362], ["H", "4e", 0.0582, 0.1805, 0.8872], ["H", "4e", 0.2763, 0.1505, 0.0318], ["H", "4e", 0.3718, 0.6143, 0.9813], ["H", "4e", 0.4434, 0.2226, 0.7175], ["H", "4e", 0.4972, 0.5687, 0.4086], ["S", "4e", 0.1754, 0.6632, 0.8091]], "relaxed_in": "r²SCAN+rVV10", "starting_structure": "a measured one from the Crystallography Open Database"}, "values": {"refractive_index_at_long_wavelengths": 2.1, "electronic_permittivity": 4.49, "refractive_index_at_589_nm": 2.28, "refractive_index_at_589_nm_by_polarisation": {"along b": 1.84, "at 24° from a": 2.2, "at 56° from c": 2.8}, "birefringence_at_long_wavelengths": 0.726, "birefringence_at_589_nm": 0.956, "abbe_number": null, "onset_of_direct_absorption_at_1_per_μm_eV": 2.63, "onset_above_band_gap_eV": 0.0, "onset_of_direct_absorption_at_10_per_μm_eV": 2.66, "direct_absorption_at_589_nm_per_μm": 0, "efficiency_of_an_ideal_solar_cell_0.5_μm_thick_by_direct_absorption_percent": 9.5}, "ground_state": {"method": "r²SCAN+rVV10", "program": "dft", "energy_above_hull_meV_per_atom": 159, "magnetic_order": "none"}, "notes_on_the_results": {"notes": ["Every transition is moved up by 0.54 eV, which makes the least direct gap 2.63 eV, as in HSE06. That is also its band gap.", "The transition across r²SCAN+rVV10's least direct gap, at the zone-boundary point k = (0.5, 0.5, −0.5), is weak: its Kane energy 2|p|²/m is 0.22 eV, as a mean over polarisations. Several states lie at each end, and the Kane energy is summed over those at one end. The first transition at that point whose mean Kane energy is 1 eV or more lies 0.94 eV higher. But absorption is strong just above that gap, so the transition across the least direct gap doesn't describe the edge.", "Some polarisation reaches 1 per μm at 2.63 eV, and at 3.16 eV all of them do, a spread of 0.53 eV. The first polarisation lies at 12° from c and the last at 4° from c, 16° apart.", "Up to 10 eV, the mean ε₂, smoothed by 0.1 eV, has 5 peaks, of which the lowest in energy and the most prominent are 0.88 at 2.7 eV, 13 at 3.6 eV, 4.2 at 5.7 eV and 2.0 at 8.1 eV.", "The mean index rises by 0.2776 from 656 to 486 nm, for an Abbe number of 4.6, which doesn't count, since the crystal absorbs at or near those wavelengths.", "The mean indices, the absorption, its onsets and the efficiency are from n and k averaged over the three principal polarisations, whose permittivities are the eigenvalues of the complex tensor. The electronic permittivity is the mean of those eigenvalues in the static limit, and so needn't be the mean index squared.", "Sunlight (AM1.5G) offers 4.7 mA/cm² above the band gap of 2.63 eV, of which a film 500 nm thick on a mirror, with no reflection at its front, absorbs 4.4. With only the radiative loss of a perfect absorber with that gap, a film's efficiency would be 9.5%."]}, "run_times": {"this_property": ["HSE06 single point with band energies (60 atoms, 18 k-points, bands at 6 k-points): 49 s on 32 vCPUs (Intel Xeon).", "r²SCAN+rVV10 single point with independent-particle optics (60 atoms, 36 k-points, 241 bands, k·p interpolation between the k-points): 30 s on 16 vCPUs (AMD EPYC).", "r²SCAN+rVV10 single point with independent-particle optics (60 atoms, 36 k-points, 1 k-point for the optics, 78 empty bands): 39 s on 16 vCPUs (Intel Xeon).", "Together these used 45 vCPU-minutes."]}}